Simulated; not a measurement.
{"reaction": "Sn(iPr)Cl3 → SnCl3 + iPr", "what": "Loss of iPr from trichloro(isopropyl)tin as a radical, in the gas", "ligands": {"iPr": "isopropyl"}, "about": "Each species is calculated as one uncharged molecule in vacuum, in its lowest form found, whatever its form in a real solid, liquid or vapour. Molecules are chosen to fill series, and some have never been made.", "series": ["Loss of iPr from M(iPr)Cl3 as a radical, in the gas", "Loss of X from SnCl3X as a radical, in the gas", "Loss of iPr from Sn(iPr)Z3 as a radical, in the gas"], "method": {"program": "The DFT code, in Gaussian basis sets, with all electrons and scalar relativity (X2C).", "structures": "Shapes, conformers and spins were searched with the learned potential OrbMol-v2. The lowest few of each spin were then relaxed in PBE0-D3(BJ), which also gave the harmonic vibrations. That used x2c-TZVPPall on C and H, and the energies' basis on other atoms.", "energies": "Single points on those structures, each with a search for lower electronic states, in x2c-TZVPPall (quadruple zeta from K on) with added diffuse functions, and with no counterpoise correction. Open shells are unrestricted, and so is a singlet where that lowers it. Each species has the spin that is lowest in ωB97M-V, which is the main method. ωB97M(2) is a double hybrid.", "CCSD(T)": "On restricted Hartree–Fock orbitals, in x2c-TZVPPall, plus MP2's change on going to x2c-QZVPPall with added diffuse functions. Hf to Hg instead have cc-pwCVTZ-PP and cc-pwCVQZ-PP, with core potentials. The valence is correlated, with any shells just under it, and the rest is frozen. It isn't extrapolated to a complete basis.", "thermal_terms": "An ideal gas at 1 bar, of rigid rotors with PBE0-D3(BJ)'s unscaled harmonic vibrations. The entropy of modes under about 100 cm⁻¹ is damped by Grimme's formula. Only one conformer counts, so entropies and free energies of floppy molecules are rough. All the methods share these terms, and the spin–orbit shift.", "charges_and_bond_orders": "Intrinsic charges and spin populations come from the DFT code's own form of intrinsic atomic orbitals, and bond orders are Wiberg–Mayer indices in similar orbitals.", "spin_orbit_coupling": "Its shift is that of self-consistent two-component PBE0, in a triple-zeta basis with spin–orbit core potentials on heavy atoms. A light degenerate radical has its first-order lowering instead, and a free F, Cl or Br atom has its hydride's shift plus that lowering (an atom's from the DFT code's built-in PBE atom)."}, "check_against_measurements": "On 36 measured main-group bond enthalpies (nearly all to H, halogens or alkyls, and none of them to Ga or In), ωB97M-V is off by a mean of 10 kJ/mol (3.1%), and passes the marks that were set beforehand. Its changes between like molecules are 18% off, and 40 of the 40 clear ones have the right sign. The other methods' mean errors are PBE0-D3(BJ) 4.7% on 39, r²SCAN-D4 5.4% on 39, ωB97M(2) 3.3%, CCSD(T) 3.3% on 38. Cases that the two ωB97M functionals were probably fitted to don't count for those.", "check_of_the_search": "Of 139 random reactions that were searched again, with 2.5 times the effort and other random starts, 0 of 263 species and 2 of 32 saddles came out over 4 kJ/mol lower. The largest fall in a barrier was 41 kJ/mol (13%). The reaction enthalpies moved by a mean of 0.1 kJ/mol (0.04%). That leaves out 1 whose repeat hadn't ended.", "products_less_reactants": {"enthalpy_at_298_K_kJ_per_mol": {"ωB97M-V": 261.0, "PBE0-D3(BJ)": 247.7, "r²SCAN-D4": 229.1, "ωB97M(2)": 272.2, "CCSD(T)": 271.9}, "agreement": "The 5 values agree on its sign. They span 43 kJ/mol, or 17% of ωB97M-V's.", "its_parts_kJ_per_mol": {"ωB97M-V electronic energy": 273.9, "spin–orbit shift": 0.0, "PBE0-D3(BJ) zero-point energy": -15.5, "heating to 298 K": 2.5}, "PBE0-D3(BJ)_entropy_at_298_K_J_per_mol_K": 190, "ωB97M-V_Gibbs_energy_at_1_bar_kJ_per_mol": {"298 K": 204, "500 K": 164, "700 K": 125}, "D3(BJ)_dispersion's_part_of_PBE0's_value_kJ_per_mol": 16.1}, "the_broken_bond_in_PBE0-D3(BJ)": {"ligand": "iPr", "distances_Å": {"Sn–C": 2.149}, "bond_order": 0.81, "relaxed_force_constant_N_per_m": 190, "ligand's_intrinsic_charge_e": -0.13, "ligand's_Bader_charge_e": -0.17, "electronic_energy_to_part_the_unrelaxed_fragments_kJ_per_mol": 285, "their_relaxation_afterwards_kJ_per_mol": {"the rest": -1, "the ligand": -25}}, "ceilings_on_the_rate": {"method": "A rough ceiling, as no path was searched: the equilibrium constant, times the rate at which the two products would rejoin if every collision of hard spheres 5 Å across did so, and at most kT/h. A barrier to rejoining, a change of spin or the need to line up makes the real rate lower, perhaps by powers of ten. It's the forward rate alone, in the high-pressure limit, so a small molecule at a reactor's pressure can be far slower, and a surface far faster. The rates aren't checked against measurements, and an error of 10 kJ/mol changes one 8-fold at 300 °C. The methods share their entropies, whose error can be tenfold too, and isn't in the spread.", "200 °C": {"log10_of_the_rate_per_s": {"ωB97M-V": -8.9, "PBE0-D3(BJ)": -7.5, "r²SCAN-D4": -5.4, "ωB97M(2)": -10.2, "CCSD(T)": -10.1}, "spread_across_methods_in_powers_of_ten": 4.8, "in_ωB97M-V": {"set_by": "the products' parting", "ΔH_kJ_per_mol": 260, "log10_of_the_prefactor_of_exp(−ΔH/RT)_per_s": 19.8}}, "300 °C": {"log10_of_the_rate_per_s": {"ωB97M-V": -3.9, "PBE0-D3(BJ)": -2.7, "r²SCAN-D4": -1.0, "ωB97M(2)": -4.9, "CCSD(T)": -4.9}, "spread_across_methods_in_powers_of_ten": 3.9, "in_ωB97M-V": {"set_by": "the products' parting", "ΔH_kJ_per_mol": 259, "log10_of_the_prefactor_of_exp(−ΔH/RT)_per_s": 19.7}}, "400 °C": {"log10_of_the_rate_per_s": {"ωB97M-V": -0.4, "PBE0-D3(BJ)": 0.7, "r²SCAN-D4": 2.1, "ωB97M(2)": -1.2, "CCSD(T)": -1.2}, "spread_across_methods_in_powers_of_ten": 3.3, "in_ωB97M-V": {"set_by": "the products' parting", "ΔH_kJ_per_mol": 258, "log10_of_the_prefactor_of_exp(−ΔH/RT)_per_s": 19.6}}}, "species": [{"species": "Sn(iPr)Cl3", "name": "trichloro(isopropyl)tin", "formula": "C3H7Cl3Sn", "spin": "singlet", "starts_relaxed": {"by the learned potential": 16, "by DFT, until clearly higher": 2}, "in_PBE0-D3(BJ)": {"bonds_to_the_centre": [{"ligand": "iPr", "count": 1, "distances_Å": {"Sn–C": 2.149}, "bond_order": 0.81, "relaxed_force_constant_N_per_m": 190, "ligand's_intrinsic_charge_e": -0.13}, {"ligand": "Cl", "count": 3, "distances_Å": {"Sn–Cl": 2.32}, "bond_order": 0.82, "relaxed_force_constant_N_per_m": 221, "ligand's_intrinsic_charge_e": -0.38}], "angles_degrees": {"C–Sn–Cl": [110, 113], "Cl–Sn–Cl": [106, 107]}, "centre's_charge_e": {"intrinsic": 1.24, "Bader": 1.88}, "dipole_moment_D": 4.09, "highest_filled_level_eV": -8.4, "orbital_gap_eV": 6.42, "zero_point_energy_kJ_per_mol": 254.8, "entropy_at_298_K_J_per_mol_K": 444, "strongest_harmonic_infrared_bands_[cm⁻¹,km/mol]": [[360, 32], [378, 138], [1183, 23], [1225, 35], [3037, 40]], "atoms_Å": "Sn 0.000 0.000 0.000; C -0.367 -2.253 1.967; C -1.200 -1.522 0.929; C -1.767 -2.436 -0.143; H 0.476 -2.774 1.509; H 0.023 -1.583 2.734; H -0.985 -3.007 2.465; H -2.001 -0.957 1.411; H -0.974 -2.961 -0.681; H -2.373 -1.895 -0.872; H -2.404 -3.194 0.323; Cl 1.782 -0.953 -1.141; Cl -1.175 1.262 -1.550; Cl 0.915 1.487 1.525"}}, {"species": "SnCl3", "name": "tin trichloride", "formula": "Cl3Sn", "spin": "doublet", "⟨S²⟩_in_ωB97M-V": 0.755, "starts_relaxed": {"by the learned potential": 16, "by DFT, until clearly higher": 3}, "in_PBE0-D3(BJ)": {"bonds_to_the_centre": [{"ligand": "Cl", "count": 3, "distances_Å": {"Sn–Cl": 2.331}, "bond_order": 0.89, "relaxed_force_constant_N_per_m": 207, "ligand's_intrinsic_charge_e": -0.33}], "angles_degrees": {"Cl–Sn–Cl": [108]}, "centre's_charge_e": {"intrinsic": 1.0, "Bader": 1.58}, "centre's_intrinsic_spin_population": 0.59, "dipole_moment_D": 1.97, "highest_filled_level_eV": -7.72, "orbital_gap_eV": 2.65, "zero_point_energy_kJ_per_mol": 8.3, "entropy_at_298_K_J_per_mol_K": 348, "strongest_harmonic_infrared_bands_[cm⁻¹,km/mol]": [[118, 6], [345, 10], [366, 146]], "atoms_Å": "Sn 0.000 0.000 0.000; Cl -1.473 1.237 1.317; Cl 0.089 1.012 -2.099; Cl 2.119 0.175 0.958"}}, {"species": "iPr", "name": "isopropyl radical", "formula": "C3H7", "smiles": "C[CH]C", "spin": "doublet", "⟨S²⟩_in_ωB97M-V": 0.754}], "run_times": ["search over shapes, conformers and spins, with the learned potential OrbMol-v2, 3 runs (4 to 14 atoms): 12 to 51 s each on 4 vCPUs (AMD EPYC, Intel Xeon).", "PBE0-D3(BJ) relaxations and vibrations, in the DFT code (14 atoms): 190 s on 8 vCPUs (AMD EPYC).", "single points in four functionals, with PBE0's charges and bond orders, in the DFT code (14 atoms): 107 s on 8 vCPUs (AMD EPYC).", "PBE0-D3(BJ) relaxations and vibrations, in the DFT code, 2 runs (4 to 10 atoms): 15 to 277 s each on 4 vCPUs (AMD EPYC).", "single points in four functionals, with PBE0's charges and bond orders, in the DFT code, 2 runs (4 to 10 atoms): 28 to 46 s each on 4 vCPUs (AMD EPYC).", "PBE0 single points without and with spin–orbit coupling, in the DFT code, 3 runs (4 to 14 atoms): 13 to 43 s each on 4 vCPUs (AMD EPYC).", "CCSD(T) in a triple-zeta basis, and MP2 in a quadruple-zeta one, in the DFT code (14 atoms): 259 s on 16 vCPUs (AMD EPYC).", "CCSD(T) in a triple-zeta basis, and MP2 in a quadruple-zeta one, in the DFT code, 2 runs (4 to 10 atoms): 24 to 57 s each on 8 vCPUs (AMD EPYC).", "PBE0-D3(BJ) single points of the two unrelaxed fragments, in the DFT code (4 atoms): 7 s on 4 vCPUs (AMD EPYC)."]}